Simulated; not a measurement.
{"formula": "CsHS3", "space_group": "P2_1", "property": "relaxed structure and formation energy", "method": {"name": "r²SCAN+rVV10", "program": "dft", "known_error": "On compounds with a large volume per atom in our tests, it missed measured formation enthalpies by 0.06 eV per atom and volumes by 1.7% on average. Its competing phases and elements may have used any of our builds. Put on one zero, their energies agreed within 0.13 meV per atom in nine of ten, but about one magnetic run in fifty ended in another state."}, "notes": ["The hull is built from a list of measured and predicted phases of these elements, in the same method. Most of those were relaxed by a learned potential and then loosely by DFT, which in a few left the potential's cell as it was.", "The formation energy leaves out zero-point energy, which matters with so much hydrogen.", "A label such as S1 counts that element's sites, in the structure's order.", "The formation energy is relative to bcc Cs, H₂ molecules and orthorhombic S₈.", "The gap in r²SCAN+rVV10 is typically 20 to 30% too narrow, by our tests."], "caution": "Some of these results are doubtful; see the notes after them.", "structure": {"cell": {"a": 4.771, "b": 8.258, "c": 7.565, "beta": 116.6}, "sites": [["Cs", "2a", 0.1551, 0, 0.2111], ["H", "2a", 0.3652, 0.4807, 0.2272], ["S", "2a", 0.0102, 0.8766, 0.6264], ["S", "2a", 0.205, 0.5713, 0.3101], ["S", "2a", 0.4025, 0.808, 0.8748]], "relaxed_in": "r²SCAN+rVV10", "before_relaxation": {"source": "a calculated one from the Alexandria database", "space_group": "P2_1", "cell": {"a": 5.121, "b": 10.159, "c": 6.704, "beta": 105.92}, "sites": [["Cs", "2a", 0.1884, 0, 0.1886], ["H", "2a", 0.398, 0.3662, 0.2591], ["S", "2a", 0.0139, 0.7893, 0.5895], ["S", "2a", 0.2241, 0.4423, 0.3472], ["S", "2a", 0.3252, 0.7485, 0.8501]]}}, "values": {"formation_energy_eV_per_atom": -0.569, "energy_above_hull_meV_per_atom": 29, "cohesive_energy_eV_per_atom": 3.04, "band_gap_eV": 1.97, "gap_is_direct": false, "least_direct_gap_eV": 2.26, "density_g_per_cm3": 2.87, "volume_Å3_per_atom": 26.65, "magnetic_order": "none", "dimensions_of_bonding": 3, "is_polar": true, "nearest_neighbours_Å": {"H–S": 1.4, "S–S": 2.05, "Cs–S": 3.52}, "neighbours": {"Cs": "10 S at 3.52 to 4.01 Å [1 more S at 4.28 Å]", "H": "1 S at 1.40 Å, facing 1 S at 2.15 Å (S–H···S 170°)", "S1": "2 S at 2.05 and 2.08 Å (110° apart) and 3 Cs (1 at 3.56, 1 at 3.65 and 1 at 4.01 Å)", "S2": "1 H at 1.40 Å, 1 S at 2.08 Å and 3 Cs (1 at 3.57, 1 at 3.59 and 1 at 3.60 Å)", "S3": "1 S at 2.05 Å and 4 Cs at 3.52 to 3.70 Å"}, "lowest_mixture_of_other_formulas": [{"formula": "CsS3", "space_group": "P-1", "share_of_atoms": 0.64, "formation_energy_eV_per_atom": -0.687, "structure_is_from": "the Materials Project"}, {"formula": "H2S", "space_group": "Pbcm", "share_of_atoms": 0.24, "formation_energy_eV_per_atom": -0.175, "structure_is_from": "the Materials Project"}, {"formula": "CsSH", "space_group": "I4/m", "share_of_atoms": 0.12, "formation_energy_eV_per_atom": -0.973, "structure_is_from": "the Materials Project"}], "energy_above_that_mixture_meV_per_atom": 29}, "notes_on_the_results": {"notes": ["DFT reaches this structure both by itself and after a learned potential has taken the relaxation's first steps. No distortion of lower symmetry was looked for, except any that an order of spins or orbitals brings, so the crystal may be unstable against one.", "The crystal's relaxation moved far from the starting structure.", "No moments survive from a start with parallel spins.", "The band gap is indirect, from the zone-boundary point k = (0, 0, 0.5) to the zone-boundary point k = (0.5, 0, 0). The least direct gap lies at the zone-boundary point k = (0, 0, 0.5). Here k is in the reciprocal axes of the conventional cell."]}, "run_times": {"relaxation_and_ground_state": ["The learned potential PET-MAD, first guess at the structure, which DFT may not use (10 atoms): 17 s on 4 vCPUs (AMD EPYC).", "r²SCAN+rVV10 single point, 3 runs (10 atoms): from 12 s (36 k-points, spin-polarised) to 17 s (40 k-points, spin-polarised) on 4 vCPUs (Intel Xeon 6975P-C), summing to 44 s.", "r²SCAN+rVV10 relaxation, 3 runs (10 atoms): from 11 s (36 k-points, 8 steps) to 46 s (24 k-points, 12 steps) on 4 vCPUs, summing to 72 s.", "r²SCAN+rVV10 single point with band energies, 2 runs (10 atoms, 45 k-points): 10 s (bands at 38 k-points) and 30 s (bands at 101 k-points) on 4 vCPUs (AMD EPYC).", "Together these used 12 vCPU-minutes."]}}